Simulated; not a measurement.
{"formula": "Ba2SrPt4Sn3", "space_group": "P-4m2", "property": "relaxed structure and formation energy", "method": {"name": "r²SCAN", "program": "our DFT code", "known_error": "On alloys and other crystals with few anions or none in our tests, it missed measured formation enthalpies by 0.05 eV per atom and volumes by 1.5% on average. Its competing phases and elements may have used any of our builds. Put on one zero, their energies agreed within 0.13 meV per atom in nine of ten, but about one magnetic run in fifty ended in another state."}, "notes": ["A learned potential took the relaxation's first steps, and DFT finished it. No distortion of lower symmetry was looked for, except any that an order of spins or orbitals brings, so the crystal may be unstable against one.", "The values with spin–orbit coupling rest on a further run, with no atom moved. All the others leave it out. In our tests on six compounds, our DFT code and VASP differed by 0.01 eV per atom on average in the coupling's effect on the formation energy.", "The hull is built from a list of measured and predicted phases of these elements, in the same method. Most of those were relaxed by a learned potential and then loosely by DFT, which in a few left the potential's cell as it was.", "In our tests the cohesive energies of 22 transition metals missed by 0.4 eV per atom on average, and a compound carries its elements' errors in proportion.", "The states at the Fermi level are averaged over about 0.1 eV.", "A label such as Pt1 counts that element's sites, in the structure's order.", "The formation energy is relative to bcc Ba, fcc Sr (ferromagnetic in r²SCAN, unlike the real metal; the moments lower that metal by about 8 meV per Sr atom), fcc Pt and grey Sn.", "Our list of phases has no other structure of this formula, so none was compared.", "r²SCAN puts grey tin, the reference for Sn, about 0.1 eV per atom too far below white tin, the metal (against the real difference in Mehl et al., arXiv:2010.07168). So a metal's formation energy can be about 0.1 eV too high for each Sn atom, as our fit to measured intermetallics also finds, with a wide scatter. That changes its energy above the hull only where elemental Sn is a competing phase."], "structure": {"cell": {"a": 4.794, "c": 11.172}, "sites": [["Ba", "2g", 0, 0.5, 0.2675], ["Sr", "1a", 0, 0, 0], ["Pt", "1c", 0.5, 0.5, 0.5], ["Pt", "1d", 0, 0, 0.5], ["Pt", "2g", 0, 0.5, 0.8518], ["Sn", "1b", 0.5, 0.5, 0], ["Sn", "2g", 0, 0.5, 0.6125]], "relaxed_in": "r²SCAN", "before_relaxation": {"source": "a calculated one from the Alexandria database", "space_group": "P-4m2", "cell": {"a": 4.832, "c": 11.253}, "sites": [["Ba", "2g", 0, 0.5, 0.2679], ["Sr", "1a", 0, 0, 0], ["Pt", "1c", 0.5, 0.5, 0.5], ["Pt", "1d", 0, 0, 0.5], ["Pt", "2g", 0, 0.5, 0.8521], ["Sn", "1b", 0.5, 0.5, 0], ["Sn", "2g", 0, 0.5, 0.6128]]}}, "values": {"formation_energy_eV_per_atom": -0.841, "energy_above_hull_meV_per_atom": 94, "cohesive_energy_eV_per_atom": 4.68, "band_gap_eV": 0.0, "states_at_fermi_level_per_eV_per_atom": 0.52, "unenhanced_sommerfeld_coefficient_mJ_per_K2_per_mol_of_atoms": 1.24, "density_g_per_cm3": 9.69, "volume_Å3_per_atom": 25.68, "magnetic_order": "none", "formation_energy_with_spin_orbit_eV_per_atom": -0.803, "band_gap_with_spin_orbit_eV": 0.0, "states_at_fermi_level_with_spin_orbit_per_eV_per_atom": 0.53, "dimensions_of_bonding": 3, "is_polar": false, "nearest_neighbours_Å": {"Pt–Sn": 2.67, "Sr–Pt": 2.91, "Ba–Pt": 3.53}, "neighbours": {"Ba": "8 Pt (4 at 3.53 and 4 at 3.64 Å), 7 Sn (4 at 3.65, 2 at 3.83 and 1 at 3.85 Å) and 2 Sr at 3.83 Å", "Sr": "4 Pt at 2.91 Å, 4 Sn at 3.39 Å and 4 Ba at 3.83 Å [distorted cuboctahedron]", "Pt1 and Pt2": "4 Sn at 2.71 Å, 4 Pt at 3.39 Å and 4 Ba at 3.53 Å", "Pt3": "3 Sn (1 at 2.67 and 2 at 2.91 Å), 2 Sr at 2.91 Å and 4 Ba at 3.64 Å", "Sn1": "4 Pt at 2.91 Å, 4 Sr at 3.39 Å and 4 Ba at 3.83 Å [distorted cuboctahedron]", "Sn2": "5 Pt (1 at 2.67 and 4 at 2.71 Å) and 4 Ba at 3.65 Å [1 more Ba at 3.85 Å]"}, "lowest_mixture_of_other_formulas": [{"formula": "BaPtSn", "space_group": "P2_13", "share_of_atoms": 0.6, "formation_energy_eV_per_atom": -0.963, "structure_is_by_analogy": true}, {"formula": "SrPt2Sn2", "space_group": "P2_1/m", "share_of_atoms": 0.25, "formation_energy_eV_per_atom": -0.862, "structure_is_from": "OQMD"}, {"formula": "SrPt2", "space_group": "Fd-3m", "share_of_atoms": 0.15, "formation_energy_eV_per_atom": -0.946, "structure_is_from": "the Materials Project"}], "energy_above_that_mixture_meV_per_atom": 94}, "notes_on_the_results": {"notes": ["No lower state came from starting with parallel or opposed spins."]}, "run_times": {"relaxation_and_ground_state": ["The learned potential PET-MAD, first guess at the structure, which DFT may not use (10 atoms): 12 s on 4 vCPUs (Intel Xeon).", "Our DFT code, r²SCAN single point, 9 runs (10 atoms): from 20 s (128 k-points, light settings) to 47 s (384 k-points) on 4 vCPUs, summing to 4.8 min.", "Our DFT code, r²SCAN single point, 2 runs (20 atoms, 64 k-points, spin-polarised, light settings): 17 to 27 s each on 16 vCPUs (Intel Xeon).", "Our DFT code, r²SCAN relaxation (10 atoms, 144 k-points, 5 steps): 39 s on 4 vCPUs (Intel Xeon).", "Our DFT code, r²SCAN single point with band energies (10 atoms, 192 k-points, bands at 101 k-points): 16 s on 16 vCPUs (AMD EPYC).", "Our DFT code, r²SCAN single point with density of states (10 atoms, 72 k-points, 576-point k-mesh for the density of states): 31 s on 4 vCPUs (AMD EPYC).", "Our DFT code, r²SCAN+SOC single point with density of states (10 atoms, 72 k-points, 576-point k-mesh for the density of states): 35 s on 16 vCPUs (AMD EPYC).", "Together these used 50 vCPU-minutes."]}}